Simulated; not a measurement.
{"formula": "CsTl2HCl4", "space_group": "Fmm2", "property": "refractive index and optical absorption", "method": {"name": "r²SCAN+rVV10 by independent particles, moved to HSE06's gap, without excitons, local fields, phonons or spin–orbit coupling", "program": "dft", "known_error": "In our tests on 54 crystals with direct gaps over 1.2 eV, it missed the refractive index measured below the gap by 3% on average, while Abbe numbers were about a quarter too high, and absorption near the edge was often only half the measured."}, "notes": ["If p, d or f levels of Tl form a band edge, spin–orbit coupling mixes them, which can brighten a weak or forbidden transition, though not one that parity forbids, and can shrink the spread between polarisations.", "The onsets share the error of HSE06's gap. In our tests on ten halides of Tl or Pb, HSE06 without spin–orbit coupling missed the measured gap by 0.3 eV on average, either way.", "In our tests on five halides of Tl or Pb, HSE06's gap with the coupling was 0.4 to 1.0 eV narrower than the measured one.", "Coordinates of k are in the reciprocal axes of the conventional cell.", "The remaining notes are on the crystal's structure and ground state.", "Without spin–orbit coupling, the gap in r²SCAN+rVV10 of a halide of Tl or Pb is typically about 10% too narrow.", "With spin–orbit coupling a gap in r²SCAN+rVV10 is usually too narrow, so it needn't be nearer the real one than the gap without."], "caution": "Some of these results are doubtful; see the notes after them.", "structure": {"cell": {"a": 9.758, "b": 12.341, "c": 7.792}, "sites": [["Cs", "4a", 0, 0, 0], ["Tl", "8b", 0.25, 0.25, 0.0204], ["H", "4a", 0, 0, 0.5818], ["Cl", "8c", 0, 0.2738, 0.7659], ["Cl", "8d", 0.1593, 0, 0.5944]], "relaxed_in": "r²SCAN+rVV10", "starting_structure": "a calculated one from the Alexandria database"}, "values": {"refractive_index_at_long_wavelengths": 1.93, "electronic_permittivity": 3.74, "refractive_index_at_589_nm": 2.01, "refractive_index_at_589_nm_by_polarisation": {"along a": 2.14, "along b": 1.89, "along c": 1.98}, "birefringence_at_long_wavelengths": 0.217, "birefringence_at_589_nm": 0.252, "abbe_number": 17, "onset_of_direct_absorption_at_1_per_μm_eV": 3.34, "onset_above_band_gap_eV": 0.54, "onset_of_direct_absorption_at_10_per_μm_eV": 4.24, "direct_absorption_at_589_nm_per_μm": 0, "efficiency_of_an_ideal_solar_cell_0.5_μm_thick_by_direct_absorption_percent": 1.7}, "ground_state": {"method": "r²SCAN+rVV10", "program": "dft", "energy_above_hull_meV_per_atom": 83, "magnetic_order": "none"}, "notes_on_the_results": {"notes": ["Every transition is moved up by 0.45 eV, which makes the least direct gap 2.88 eV, as in HSE06. The band gap in HSE06 is 2.80 eV, and without phonons nothing is absorbed between the two.", "The transition across r²SCAN+rVV10's least direct gap, at the zone-boundary point k = (0, 0, 1), is forbidden or nearly so: its Kane energy 2|p|²/m is under 0.01 eV. The first transition at that point whose mean Kane energy is 1 eV or more lies 0.63 eV higher.", "Direct absorption that is under 1 per μm, but can still matter in a thick piece, begins at the least direct gap of 2.88 eV.", "Some polarisation reaches 1 per μm at 3.31 eV, and at 3.87 eV all of them do, a spread of 0.56 eV. By axis, it is first reached at 3.79 eV along a, 3.87 eV along b and 3.31 eV along c.", "Up to 10 eV, the mean ε₂, smoothed by 0.1 eV, has peaks of 5.0 at 6.3 eV and 5.2 at 8.5 eV.", "Sunlight (AM1.5G) offers 3.1 mA/cm² above the band gap of 2.80 eV, of which a film 500 nm thick on a mirror, with no reflection at its front, absorbs 0.8 by direct transitions. With only the radiative loss of a perfect absorber with that gap, a film's efficiency would be 1.7%.", "Spin–orbit coupling, which is left out, narrows the least direct gap by 0.27 eV, and may move the onsets by as much. The Abbe number would be lower, with the edge so near to blue light. A solar cell's efficiency could be far from this one.", "The remaining notes are on the crystal's structure and ground state.", "The crystal's relaxation moved far from the starting structure."]}, "run_times": {"this_property": ["HSE06 single point with band energies (8 atoms, 45 k-points, bands at 2 k-points): 13 s on 16 vCPUs (AMD EPYC).", "r²SCAN+rVV10 single point with independent-particle optics (8 atoms, 72 k-points, 36-point k-mesh for the optics, 74 bands, k·p interpolation between the k-points): 35 s on 4 vCPUs (Intel Xeon).", "r²SCAN+rVV10 single point with independent-particle optics (8 atoms, 72 k-points, 1 k-point for the optics, 16 empty bands): 25 s on 4 vCPUs (Intel Xeon).", "Together these used 7.5 vCPU-minutes."]}}